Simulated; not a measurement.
{"formula": "C6H26N4O10S2", "space_group": "P-1", "property": "electric field gradients and quadrupole couplings", "method": {"name": "r²SCAN+rVV10", "program": "dft", "known_error": "In our tests on 74 crystals, 83 quadrupole couplings of various elements lay typically 10% from the measured ones, and within 25% four times in five, though small ones can be far off."}, "notes": ["The gradients are for atoms at rest. Vzz is the tensor's principal value of largest size. A coupling is the size of eQVzz/h, for the isotope's tabulated quadrupole moment Q (Stone, IAEA, INDC(NDS)-0833, 2021). A site's number counts its element's sites in the structure's order.", "Our tests had no ²H, and no ¹⁴N in a molecule. Where water or a CH₃, NH₃ or NH₄ group turns, a measured coupling is an average, and can be far smaller.", "The remaining notes are on the crystal's structure and ground state.", "In a crystal of molecules, the gap in r²SCAN+rVV10 was typically 35 to 45% narrower than by G₀W₀ in our tests."], "caution": "Some of these results are doubtful; see the notes after them.", "values": {"sites": {"C1": {"Vzz_1e21_V_per_m2": 3.5, "asymmetry": 0.42}, "C2": {"Vzz_1e21_V_per_m2": 3.84, "asymmetry": 0.29}, "C3": {"Vzz_1e21_V_per_m2": 3.54, "asymmetry": 0.42}, "H1": {"Vzz_1e21_V_per_m2": 3.38, "asymmetry": 0.13, "isotope": "2H", "quadrupole_coupling_size_MHz": 0.233, "highest_NQR_line_MHz": 0.182}, "H2": {"Vzz_1e21_V_per_m2": 2.59, "asymmetry": 0.07, "isotope": "2H", "quadrupole_coupling_size_MHz": 0.179, "highest_NQR_line_MHz": 0.137}, "H3": {"Vzz_1e21_V_per_m2": 2.65, "asymmetry": 0.07, "isotope": "2H", "quadrupole_coupling_size_MHz": 0.183, "highest_NQR_line_MHz": 0.141}, "H4": {"Vzz_1e21_V_per_m2": 2.57, "asymmetry": 0.07, "isotope": "2H", "quadrupole_coupling_size_MHz": 0.177, "highest_NQR_line_MHz": 0.136}, "H5": {"Vzz_1e21_V_per_m2": 2.19, "asymmetry": 0.09, "isotope": "2H", "quadrupole_coupling_size_MHz": 0.151, "highest_NQR_line_MHz": 0.117}, "H6": {"Vzz_1e21_V_per_m2": 3.46, "asymmetry": 0.12, "isotope": "2H", "quadrupole_coupling_size_MHz": 0.239, "highest_NQR_line_MHz": 0.187}, "H7": {"Vzz_1e21_V_per_m2": 2.68, "asymmetry": 0.07, "isotope": "2H", "quadrupole_coupling_size_MHz": 0.185, "highest_NQR_line_MHz": 0.142}, "H8": {"Vzz_1e21_V_per_m2": 2.14, "asymmetry": 0.07, "isotope": "2H", "quadrupole_coupling_size_MHz": 0.148, "highest_NQR_line_MHz": 0.114}, "H9": {"Vzz_1e21_V_per_m2": 2.71, "asymmetry": 0.08, "isotope": "2H", "quadrupole_coupling_size_MHz": 0.187, "highest_NQR_line_MHz": 0.144}, "H10": {"Vzz_1e21_V_per_m2": 2.0, "asymmetry": 0.08, "isotope": "2H", "quadrupole_coupling_size_MHz": 0.138, "highest_NQR_line_MHz": 0.106}, "H11": {"Vzz_1e21_V_per_m2": 2.68, "asymmetry": 0.08, "isotope": "2H", "quadrupole_coupling_size_MHz": 0.185, "highest_NQR_line_MHz": 0.143}, "H12": {"Vzz_1e21_V_per_m2": 2.53, "asymmetry": 0.04, "isotope": "2H", "quadrupole_coupling_size_MHz": 0.175, "highest_NQR_line_MHz": 0.133}, "H13": {"Vzz_1e21_V_per_m2": 2.63, "asymmetry": 0.05, "isotope": "2H", "quadrupole_coupling_size_MHz": 0.182, "highest_NQR_line_MHz": 0.139}, "O1": {"Vzz_1e21_V_per_m2": -12.5, "asymmetry": 0.86, "isotope": "17O", "quadrupole_coupling_size_MHz": 7.76, "highest_NQR_line_MHz": 2.1}, "O2": {"Vzz_1e21_V_per_m2": 13.1, "asymmetry": 0.04, "isotope": "17O", "quadrupole_coupling_size_MHz": 8.11, "highest_NQR_line_MHz": 2.43}, "O3": {"Vzz_1e21_V_per_m2": 13.0, "asymmetry": 0.09, "isotope": "17O", "quadrupole_coupling_size_MHz": 8.04, "highest_NQR_line_MHz": 2.41}, "O4": {"Vzz_1e21_V_per_m2": 13.3, "asymmetry": 0.13, "isotope": "17O", "quadrupole_coupling_size_MHz": 8.25, "highest_NQR_line_MHz": 2.47}, "O5": {"Vzz_1e21_V_per_m2": 13.3, "asymmetry": 0.05, "isotope": "17O", "quadrupole_coupling_size_MHz": 8.24, "highest_NQR_line_MHz": 2.47}, "N1": {"Vzz_1e21_V_per_m2": -3.06, "asymmetry": 0.96, "Vzz_axis": "at 43° to the line to its nearest atom, an H", "isotope": "14N", "quadrupole_coupling_size_MHz": 1.51, "highest_NQR_line_MHz": 1.5}, "N2": {"Vzz_1e21_V_per_m2": 2.97, "asymmetry": 0.37, "Vzz_axis": "towards a neighbouring C", "isotope": "14N", "quadrupole_coupling_size_MHz": 1.47, "highest_NQR_line_MHz": 1.23}, "S": {"Vzz_1e21_V_per_m2": -0.88, "asymmetry": 0.38, "isotope": "33S", "quadrupole_coupling_size_MHz": 1.48, "highest_NQR_line_MHz": 0.759}}}, "structure": {"cell": {"a": 7.253, "b": 7.184, "c": 8.232, "alpha": 88.49, "beta": 101.35, "gamma": 113.53}, "sites": [["C", "2i", 0.0067, 0.4558, 0.0848], ["C", "2i", 0.2237, 0.3287, 0.2889], ["C", "2i", 0.392, 0.2515, 0.31], ["H", "2i", 0.0258, 0.2661, 0.6023], ["H", "2i", 0.031, 0.5666, 0.1836], ["H", "2i", 0.0798, 0.2119, 0.3097], ["H", "2i", 0.1315, 0.6795, 0.9084], ["H", "2i", 0.1596, 0.283, 0.0293], ["H", "2i", 0.1768, 0.8336, 0.5317], ["H", "2i", 0.2691, 0.4591, 0.3752], ["H", "2i", 0.229, 0.9358, 0.2866], ["H", "2i", 0.2473, 0.0458, 0.1011], ["H", "2i", 0.3164, 0.5248, 0.1029], ["H", "2i", 0.4384, 0.2341, 0.4418], ["H", "2i", 0.454, 0.0241, 0.2205], ["H", "2i", 0.4748, 0.6415, 0.7341], ["O", "2i", 0.1214, 0.7629, 0.4216], ["O", "2i", 0.1344, 0.0946, 0.8909], ["O", "2i", 0.2821, 0.2974, 0.6714], ["O", "2i", 0.3005, 0.9689, 0.7208], ["O", "2i", 0.4965, 0.7473, 0.0809], ["N", "2i", 0.1844, 0.3971, 0.1176], ["N", "2i", 0.3234, 0.05, 0.2217], ["S", "2i", 0.3059, 0.156, 0.7984]], "relaxed_in": "r²SCAN+rVV10", "starting_structure": "a measured one from the Crystallography Open Database"}, "ground_state": {"method": "r²SCAN+rVV10", "program": "dft", "energy_above_hull_meV_per_atom": 86, "magnetic_order": "none"}, "notes_on_the_results": {"notes": ["By Löwdin's projections, N1's p orbital along the axis of Vzz holds 1.43 electrons, and the two across it 1.27 each on average; N2's p orbital along the axis of Vzz holds 1.26 electrons, and the two across it 1.42 each on average. These counts move charge from anions to cations, so they compare only between sites with like neighbours, and to about 0.03 electron. In our tests an imbalance of under 0.2 electron followed the gradient poorly.", "Where the asymmetry is near 1, Vzz's sign and axis say little."]}, "run_times": {"this_property": ["r²SCAN+rVV10 single point with electric field gradients (48 atoms, 120 k-points): 20 s on 16 vCPUs (AMD EPYC).", "r²SCAN+rVV10 single point (48 atoms, 120 k-points): 22 s on 16 vCPUs (AMD EPYC).", "Together these used 11 vCPU-minutes."]}}